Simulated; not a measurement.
{"material": "amorphous Hf₆₆Ta₂₈Ti₆ oxide", "family": "amorphous high-κ oxides", "design": {"base": "Hf", "second": "Ti", "second_percent": 6, "third": "Ta", "third_percent": 28, "fourth": null, "fourth_percent": 0, "nitrogen": 0}, "nominal_atomic_percent": {"Hf": 21.02, "O": 68.15, "Ta": 8.92, "Ti": 1.91}, "method": "One cell of this glass, which learned potentials quenched from the melt and DFT then relaxed. One cell's values scatter about the glass's. Springs kept the hot anions from pairing. So fast a quench leaves more disorder than a real glass has, and the composition may really crystallise or unmix. VASP then calculated the cells in r²SCAN+rVV10 at one k-point, without spin. A cell counts as relaxed if no force is over 0.15 eV/Å. A learned potential proposes how the ions follow a strain or a field, and directions in which it slides are pinned. That can leave one cell's modulus a fifth too high. The moduli are Voigt's averages, an upper bound. Neighbours are counted within 1.32 times the cation's usual distance to its three nearest anions, and their means are over the cations. The mean bond length averages each kind of bond's median. The formation energy is from the elements' crystals and molecules, whose runs had their own cutoff and k-meshes, with no correction. The electrons' responses are plain r²SCAN's. The spectrum is of independent electrons on a finer mesh, with the empty bands raised by HSE06's shift. Tauc's line is fitted where α is 30,000 to 200,000 per cm, and no gap is given where it ends well below the cells' lowest transitions. The index is at 633 nm, from ε∞ in a finite field, with that spectrum's dispersion.", "check_against_measurements": {"summary": "Against measurements on dense films and bulk glasses of oxides and oxynitrides, this method's mean error, and its root-mean-square error in a change, were: density 1% low and 5% (45 cases); Young's modulus 18% low and 21% (29 cases); index 1% high and 3% (34 cases); dielectric constant κ 3% low and 37% (76 cases); Tauc gap 13% low and 23% (31 cases, and 1 with no value). Over amorphous materials of all sorts, they were 1% high and 2% for 50 bond lengths, and 1% high and 13% for 53 coordination numbers. No formation energy or thermal conductivity was compared.", "properties": {"density": {"bar": "met", "least_change_taken_as_resolved": "12%"}, "Young's modulus": {"bar": "missed, with an error in a change of 21% (23% among films), against a bar of 11% and 64% for predicting no change", "least_change_taken_as_resolved": "26%"}, "refractive index": {"bar": "missed, with an error in a change of 4.1% among films, against a bar of 3.5% and 19% for predicting no change", "least_change_taken_as_resolved": "7%"}, "dielectric constant κ": {"bar": "missed, with an error in a change of 37% (45% among films), against a bar of 15% and 90% for predicting no change", "least_change_taken_as_resolved": "57%"}, "Tauc gap": {"bar": "missed, with an error in a change of 23%, against a bar of 9% and 39% for predicting no change", "least_change_taken_as_resolved": "26%"}, "mean bond length": {"bar": "missed, with an error in a change of 2.7% among films, against a bar of 2% and 22% for predicting no change", "least_change_taken_as_resolved": "4%"}, "mean coordination number": {"bar": "missed, with an error in a change of 13% (15% among films), against a bar of 10% and 69% for predicting no change", "least_change_taken_as_resolved": "17%"}}}, "atoms_in_the_cell": {"Hf": 21, "O": 66, "Ta": 8, "Ti": 2}, "density_g_per_cm3": 8.319, "youngs_modulus_gpa": 115.968, "mean_coordination": 6.032, "mean_bond_length_angstrom": 2.057, "formation_energy_ev_per_atom": -3.478, "static_dielectric_constant": 18.943, "refractive_index": 2.081, "tauc_gap_ev": 4.593, "bulk_modulus_gpa": 107.42, "shear_modulus_gpa": 43.925, "electronic_dielectric_constant": 4.184, "hse06_gap_between_levels_at_gamma_ev": 4.654, "failures": [], "structure_from_the_learned_potential": {"cubic_cell_side_angstrom": 10.882, "positions_angstrom": {"Hf": [[7.026, 9.883, 2.497], [0.554, 0.091, 6.584], [8.075, 6.971, 0.308], [5.991, 9.39, 8.425], [2.693, 1.263, 4.299], [9.157, 5.382, 6.749], [0.539, 7.97, 0.621], [3.846, 8.494, 6.219], [10.355, 3.908, 0.206], [6.16, 2.522, 3.033], [7.382, 4.255, 9.458], [1.979, 9.048, 8.693], [6.005, 3.587, 6.262], [3.602, 5.134, 4.455], [5.248, 5.433, 1.075], [0.127, 7.89, 6.149], [5.561, 1.315, 10.809], [1.084, 3.606, 5.735], [5.607, 0.435, 5.481], [3.84, 7.819, 2.539], [3.68, 0.993, 7.799]], "O": [[4.49, 7.275, 0.79], [10.254, 2.104, 1.064], [6.727, 2.105, 5.038], [5.611, 4.295, 4.095], [2.051, 4.3, 7.381], [2.711, 9.47, 2.496], [7.64, 8.634, 1.164], [4.509, 5.182, 6.261], [4.479, 2.202, 6.376], [9.401, 0.516, 3.161], [7.646, 2.908, 7.56], [5.44, 3.331, 1.232], [6.897, 5.959, 2.11], [9.931, 6.856, 1.593], [7.47, 8.18, 9.445], [5.807, 9.152, 6.024], [3.874, 9.629, 8.228], [1.57, 9.734, 10.624], [5.37, 9.007, 2.924], [5.787, 4.438, 8.218], [9.004, 7.416, 6.266], [6.435, 5.816, 10.366], [9.916, 9.668, 5.625], [1.567, 6.91, 2.01], [8.138, 3.223, 2.999], [8.674, 8.86, 3.601], [10.759, 9.113, 8.015], [7.48, 4.934, 5.718], [0.963, 10.77, 4.502], [2.86, 7.116, 7.558], [7.231, 2.233, 9.986], [1.792, 1.69, 6.205], [4.644, 1.255, 3.716], [0.124, 2.552, 4.241], [3.865, 0.43, 0.741], [1.343, 5.381, 4.535], [0.18, 9.588, 1.849], [5.996, 10.434, 10.08], [7.899, 9.53, 7.376], [10.801, 4.334, 2.206], [8.658, 4.843, 0.201], [4.217, 1.87, 9.401], [3.6, 7.314, 4.632], [10.204, 3.792, 6.492], [7.215, 10.47, 4.538], [2.818, 3.289, 4.409], [0.236, 7.873, 4.135], [5.354, 7.493, 7.798], [3.646, 10.582, 5.595], [6.948, 7.254, 4.619], [9.744, 2.938, 9.356], [1.467, 7.383, 9.768], [8.555, 5.52, 8.546], [9.303, 5.756, 4.041], [0.23, 6.276, 7.324], [9.813, 0.994, 7.25], [5.726, 0.373, 7.521], [1.843, 1.278, 2.433], [0.863, 4.81, 10.055], [3.511, 5.448, 9.43], [1.753, 0.189, 8.246], [1.762, 9.073, 6.491], [9.767, 7.951, 10.262], [3.908, 5.669, 2.608], [6.605, 0.875, 1.807], [8.881, 10.866, 9.632]], "Ta": [[7.767, 8.785, 5.434], [8.69, 1.7, 8.569], [9.801, 2.357, 2.87], [1.76, 5.658, 8.644], [2.255, 10.753, 1.29], [10.408, 9.799, 3.616], [0.12, 6.05, 3.071], [9.035, 9.174, 8.947]], "Ti": [[7.446, 5.649, 3.936], [4.616, 5.88, 8.013]]}}, "structure_relaxed_by_dft": {"cubic_cell_side_angstrom": 10.821, "positions_angstrom": {"Hf": [[7.31, 10.061, 2.477], [0.542, 0.089, 6.596], [7.939, 6.972, 0.514], [5.937, 9.321, 8.4], [2.695, 1.274, 4.287], [9.079, 5.307, 6.604], [0.505, 7.87, 0.651], [3.815, 8.46, 6.162], [10.283, 3.858, 0.209], [6.033, 2.613, 2.917], [7.359, 4.261, 9.451], [1.967, 8.962, 8.684], [5.944, 3.535, 6.215], [3.613, 5.163, 4.278], [4.586, 5.389, 0.474], [0.137, 7.815, 6.156], [5.45, 1.367, 10.733], [1.139, 3.602, 5.731], [5.59, 0.431, 5.382], [4.226, 7.857, 2.503], [3.644, 0.973, 7.716]], "O": [[4.466, 7.387, 0.613], [10.154, 2.061, 1.068], [6.645, 2.128, 4.908], [5.583, 4.367, 4.009], [2.166, 4.264, 7.387], [2.869, 9.3, 2.489], [7.884, 8.861, 1.1], [4.452, 5.131, 6.147], [4.409, 2.143, 6.241], [9.299, 0.463, 3.083], [7.5, 2.77, 7.481], [5.208, 3.365, 1.129], [7.048, 6.212, 2.214], [9.804, 6.881, 1.727], [7.343, 8.104, 9.474], [5.757, 9.105, 5.963], [3.852, 9.536, 8.148], [1.546, 9.614, 10.591], [5.661, 9.096, 2.891], [5.721, 4.42, 8.19], [8.984, 7.369, 6.28], [6.345, 5.708, 10.472], [9.91, 9.602, 5.645], [1.484, 6.677, 1.922], [8.051, 3.274, 2.95], [8.672, 8.764, 3.646], [10.7, 9.013, 8.028], [7.399, 4.82, 5.704], [0.971, 10.726, 4.521], [2.833, 7.03, 7.556], [7.134, 2.245, 9.953], [1.812, 1.685, 6.217], [4.603, 1.252, 3.618], [0.107, 2.523, 4.256], [3.791, 0.413, 0.682], [1.358, 5.388, 4.569], [0.302, 9.506, 1.902], [5.916, 10.426, 9.998], [7.844, 9.421, 7.384], [10.645, 4.27, 2.237], [8.671, 4.939, 0.168], [4.16, 1.932, 9.282], [3.69, 7.294, 4.533], [10.221, 3.75, 6.536], [7.298, 10.455, 4.615], [2.805, 3.309, 4.323], [0.291, 7.837, 4.133], [5.322, 7.393, 7.69], [3.619, 10.497, 5.523], [6.882, 7.164, 4.714], [9.532, 2.997, 9.319], [1.478, 7.274, 9.757], [8.398, 5.482, 8.379], [9.274, 5.678, 4.188], [0.241, 6.196, 7.37], [9.759, 0.998, 7.267], [5.693, 0.36, 7.431], [1.83, 1.206, 2.439], [0.951, 4.654, 10.045], [3.54, 5.402, 9.517], [1.748, 0.161, 8.243], [1.758, 9.003, 6.483], [9.708, 7.77, 10.222], [3.989, 5.698, 2.415], [6.605, 1.013, 1.749], [8.823, 10.766, 9.619]], "Ta": [[7.707, 8.713, 5.44], [8.553, 1.645, 8.549], [9.709, 2.372, 2.872], [1.684, 5.605, 8.605], [2.244, 10.59, 1.332], [10.388, 9.72, 3.648], [0.082, 6.004, 3.102], [8.949, 9.039, 8.984]], "Ti": [[7.362, 5.605, 3.879], [4.552, 5.81, 7.869]]}}, "run_times": ["melt and quench on the learned potential PET-MAD-S 1.6 (with VASP's single points, to correct its pressure), 6 runs (97 to 104 atoms): 7,243 to 13,812 s each on 4 vCPUs (AMD EPYC).", "r²SCAN+rVV10 relaxation in VASP, 6 runs (97 to 104 atoms): 381 to 7,784 s each on 16 vCPUs (AMD EPYC, Intel Xeon).", "r²SCAN response to a field in VASP, 4 runs (97 to 104 atoms): 888 to 3,550 s each on 16 vCPUs (AMD EPYC, Intel Xeon).", "r²SCAN+rVV10 force constants in VASP, 4 runs (97 to 104 atoms): 687 to 1,186 s each on 16 vCPUs (AMD EPYC, Intel Xeon).", "r²SCAN+rVV10 elastic constants in VASP, 6 runs (97 to 104 atoms): 1,198 to 3,466 s each on 16 vCPUs (AMD EPYC, Intel Xeon).", "HSE06 levels in VASP, 4 runs (97 to 104 atoms): 235 to 416 s each on 16 vCPUs (AMD EPYC, Intel Xeon).", "r²SCAN optical spectrum in VASP, 4 runs (97 to 104 atoms): 751 to 966 s each on 16 vCPUs (AMD EPYC)."]}